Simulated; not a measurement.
{"formula": "Ru2TiGe", "space_group": "Fm-3m", "property": "relaxed structure and ground state", "method": {"name": "vdW-DF2", "program": "VASP 6.6.1", "in_general": "The crystal is relaxed with density functional theory in VASP, a plane-wave PAW code, using vdW-DF2, a nonlocal van der Waals functional, with spin. DFT starts from a learned potential's guess (PET-MAD or PET-OMat) where that lies near the starting structure, and from the starting structure too where the guess goes far. A few collinear magnetic orders are tried wherever a moment survives, and the relaxation keeps the starting symmetry unless such an order lowers it. All this is at 0 K, for perfectly ordered crystals, without zero-point energy, spin–orbit coupling or a Hubbard U. VASP gives the energies, forces and stresses, and our own optimiser moves the atoms and the cell, with the stress corrected for the finite cutoff."}, "structure": {"cell": {"a": 6.223}, "sites": [["Ru", "8c", 0.25, 0.25, 0.25], ["Ti", "4a", 0, 0, 0], ["Ge", "4b", 0.5, 0.5, 0.5]], "relaxed_in": "vdW-DF2", "starting_structure": "a calculated one from the Materials Cloud three-dimensional crystals database, as copied in the data set Massive Atomic Diversity", "before_relaxation": {"space_group": "Fm-3m", "cell": {"a": 6.007}, "sites": [["Ru", "8c", 0.25, 0.25, 0.25], ["Ti", "4a", 0, 0, 0], ["Ge", "4b", 0.5, 0.5, 0.5]]}}, "values": {"volume_Å3_per_atom": 15.06, "density_g_per_cm3": 8.89, "formation_energy_eV_per_atom": -0.523, "band_gap_eV": 0.0, "magnetic_order": "none"}, "notes_on_the_results": {"notes": ["Relaxed Ru₂TiGe: space group Fm-3m, 4 atoms in the primitive cell, 15.06 Å³ per atom, 8.89 g/cm³", "Neighbours: Ru has 4 Ti at 2.69 Å, 4 Ge at 2.69 Å and 6 Ru at 3.11 Å. Ti has 8 Ru at 2.69 Å and 6 Ge at 3.11 Å. Ge has 8 Ru at 2.69 Å and 6 Ti at 3.11 Å.", "Formation energy: −0.523 eV per atom, from hcp Ru (space group P6_3/mmc), hcp Ti (space group P6_3/mmc) and Ge (space group Fd-3m).", "Magnetism: no moments. No lower state came from starting with parallel spins.", "Band gap (vdW-DF2): none, or under 0.05 eV, as the valence and conduction bands touch or nearly do. The density of states at the Fermi level, averaged over about 0.1 eV, is under 0.02 per eV per atom."]}, "run_times": {"this_calculation": ["VASP, vdW-DF2 single point, 3 runs (4 atoms, light settings): from 31 s (7×7×7 k-mesh) to 41 s (7×7×7 k-mesh, spin-polarised) on 16 vCPUs, summing to 1.8 min.", "The learned potential PET-OMat, finite-difference Hessian to precondition DFT's relaxation, 2 runs (4 atoms): 11 to 12 s each on 4 vCPUs (Intel Xeon).", "VASP, vdW-DF2 relaxation, 2 runs (4 atoms, 3 steps): 67 s (7×7×7 k-mesh) and 1.9 min (12×12×12 k-mesh) on 16 vCPUs.", "VASP, vdW-DF2 single point with band energies (4 atoms, 9×9×9 k-mesh, bands at 317 k-points): 95 s on 16 vCPUs (AMD EPYC).", "Together these used 1.7 vCPU-hours."]}}